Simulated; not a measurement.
{"formula": "Rb4Be3O5", "space_group": "C2/c", "property": "spin–orbit splittings at the band edges", "method": {"name": "r²SCAN with spin–orbit coupling", "program": "dft", "known_error": "In our tests on 11 semiconductors with no atom heavier than tellurium, r²SCAN's split-off energies were typically 5% under the measured ones (in Carrier and Wei, arXiv:cond-mat/0403409), while its gaps are usually too narrow, and its spin splittings have had only one test against measurement (Sakano et al., arXiv:1205.3005)."}, "notes": ["The bands, and so the gap, were made self-consistent with spin–orbit coupling, with no atom moved.", "The crystal has an inversion, which with time reversal keeps every level twofold, so no band's spins are split.", "Coordinates of k are in the reciprocal axes of the conventional cell.", "The remaining notes are on the crystal's structure and ground state.", "The gap in r²SCAN is typically 20 to 30% too narrow, by our tests."], "structure": {"cell": {"a": 10.828, "b": 7.266, "c": 11.297, "beta": 117.98}, "sites": [["Rb", "8f", 0.1646, 0.101, 0.0926], ["Rb", "8f", 0.1677, 0.4124, 0.574], ["Be", "4e", 0, 0.2323, 0.25], ["Be", "4e", 0, 0.5217, 0.25], ["Be", "4e", 0, 0.8117, 0.25], ["O", "4e", 0, 0.0225, 0.25], ["O", "8f", 0.0541, 0.3218, 0.8722], ["O", "8f", 0.117, 0.3626, 0.2571]], "relaxed_in": "r²SCAN", "starting_structure": "a guess, made by putting other elements into another crystal's structure, and relaxing or resizing it with learned potentials"}, "values": {"r²SCAN_gap_without_the_coupling_eV": 3.71, "r²SCAN_gap_with_the_coupling_eV": 3.71, "valence_top_at": "near k = (0.29, 0.04, 0.25)", "conduction_bottom_at": "Γ", "valence_spin_splitting_meV": 0, "valence_spin_splitting_coefficient_α_eV_Å": 0, "conduction_spin_splitting_meV": 0, "conduction_spin_splitting_coefficient_α_eV_Å": 0}, "ground_state": {"method": "r²SCAN", "program": "dft", "energy_above_hull_meV_per_atom": 0, "magnetic_order": "none"}, "notes_on_the_results": {"notes": ["Without the coupling, neither edge is a threefold level that lies clear of the other bands, so no split-off energy is given."]}, "run_times": {"this_property": ["r²SCAN+SOC single point with band energies (24 atoms, 30 k-points, with a search for the band edges over many further k-points): 16 s on 16 vCPUs (AMD EPYC)."]}}